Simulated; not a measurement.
{"formula": "GeS2", "space_group": "I4_1/acd", "property": "doping limits", "method": {"name": "r²SCAN+rVV10 supercells of the charged native defects, at one k-point, corrected for their size, and set against HSE06's band edges", "program": "VASP 6.6.1, with our DFT code for the band edges and the permittivity, and pydefect 0.10.1 for the correction", "known_error": "Where two crystals' limits differed by 0.75 eV or more, the one with the lower value had reached the higher measured carrier density in 26 of 26 p-type pairs, mostly against three oxides, and 36 of 47 n-type ones, and in wide gaps the limits can be too hopeful by 0.7 eV or more."}, "notes": ["The limits are from vacancies of Ge and S; interstitial Ge and S; the antisites S on Ge and Ge on S. Net charges are in brackets, with any spin. With its electrons paired, each is taken at its usual charges. Unpaired electrons are tried where one of those states has a level for them. A listed state needn't be the defect's stable one anywhere in the gap, and at a high charge may include carriers that the host traps beside it. The supercell has 48 atoms, and its images lie 11.0 Å apart. There, at one mean-value k-point, away from Γ, VASP relaxed 30 defect structures with PBEsol, and then, with r²SCAN+rVV10, each defect's best at each charge that it held. A relaxation stops, often at its first step in the second functional, once it is predicted to gain under 4 meV more in the first or 8 meV in the second, and that gain is counted. One that runs out of steps may have up to 50 meV left. The size correction (after Kumagai and Oba) uses a static permittivity of 6.4 to 6.8 by axis.", "A limit is the Fermi level at which the first of these native defects costs nothing, and says nothing of whether a dopant dissolves or is shallow.", "The remaining notes are on the crystal's structure and ground state.", "The gap in r²SCAN+rVV10 is typically 20 to 30% too narrow, by our tests."], "caution": "Some of these results are doubtful; see the notes after them.", "structure": {"origin_choice": 2, "cell": {"a": 11.046, "c": 18.837}, "sites": [["Ge", "32g", 0.0943, 0.1247, 0.3109], ["S", "16d", 0, 0.25, 0.0137], ["S", "16e", 0.2125, 0, 0.25], ["S", "32g", 0.0307, 0.0136, 0.8759]], "relaxed_in": "r²SCAN+rVV10", "starting_structure": "a calculated one from the Materials Project"}, "values": {"host_band_gap_eV": 3.36, "p_type_limit_above_valence_band_eV": 0.0, "n_type_limit_below_conduction_band_eV": 0.05, "growth_for_these_limits": "the best for each doping"}, "ground_state": {"method": "r²SCAN+rVV10", "program": "our DFT code", "energy_above_hull_meV_per_atom": 0, "magnetic_order": "none"}, "notes_on_the_results": {"notes": ["Aligned by the mean electrostatic potential, HSE06's valence-band top lies 0.47 eV below r²SCAN+rVV10's, and its conduction-band bottom 0.31 eV above r²SCAN+rVV10's, whose gap is 2.58 eV with the supercell's settings. The chemical potentials are bounded by the crystal's competing phases, calculated in our DFT code with r²SCAN+rVV10 at 0 K. Any lower form of its own formula is ignored.", "p-type limit: 0.00 eV, counted from the valence-band top into the gap. With the Fermi level there, the S vacancy (2+) costs nothing. The mean of this limit and that from DD-RSH-CAM's edge is too near zero to tell whether p-type doping is hindered. This is in the growth that favours p-type doping most, with chemical potentials, counted from the elements at 0 K, of −1.19 eV for Ge and 0.00 eV for S, in equilibrium with elemental S.", "In that growth, with the Fermi level at the valence-band top, the formation energies, in the order in which the donors would pin it, are 0.00 eV for the S vacancy (2+), 0.07 eV for interstitial Ge (2+), 0.54 eV for interstitial Ge (3+, spin 1/2), 0.73 eV for interstitial Ge (4+), 1.31 eV for S on Ge (2+), 1.33 eV for S on Ge (+, spin 1/2), 1.33 eV for the S vacancy (+, spin 1/2) and 2.00 eV for interstitial Ge (+, spin 1/2). Where a defect costs more at a greater charge, by these energies it never takes that charge with the Fermi level in the gap. Around the S vacancy (2+), one Ge atom nearby moves 1.5 Å away from the site, and then has 4 S at 2.17 to 2.62 Å, while one other Ge atom moves 1.4 Å away from the site.", "n-type limit: 0.05 eV, counted from the conduction-band bottom into the gap. With the Fermi level there, the S vacancy (2−) costs nothing. The mean of this limit and that from DD-RSH-CAM's edge is too near zero to tell whether n-type doping is hindered. This is in the same growth.", "In that growth, with the Fermi level at the conduction-band bottom, the formation energies, in the order in which the acceptors would pin it, are −0.10 eV for the S vacancy (2−), 0.97 eV for the Ge vacancy (3−, spin 1/2), 1.36 eV for the Ge vacancy (4−), 0.83 eV for interstitial S (2−), 1.42 eV for interstitial S (3−, spin 1/2), 0.62 eV for the S vacancy (−, spin 1/2), 1.35 eV for Ge on S (2−), 1.92 eV for interstitial S (−, spin 1/2) and 2.35 eV for Ge on S (−, spin 1/2). Where a defect costs more at a greater charge, by these energies it never takes that charge with the Fermi level in the gap. Around the S vacancy (2−), its 2 nearest Ge (at first 2.22 Å away) move about 0.4 Å inwards.", "HSE06 often falls short in a gap this wide. DD-RSH-CAM, a hybrid whose exact exchange follows the crystal's screening in r²SCAN, puts the band edges 4.1 eV apart, by our DFT code and without spin–orbit coupling. With its edges in place of HSE06's, the same defects would give a p-type limit of 0.37 eV and an n-type limit of 0.44 eV. In our tests on four oxides and nitrides, published n-type limits lay within about 0.2 eV of DD-RSH-CAM's, and three p-type ones between the two hybrids'.", "Another form of this crystal is 2 meV per atom lower, so this one may be unstable to a distortion that this supercell can't hold."]}, "run_times": {"this_property": ["Our DFT code, r²SCAN single point (48 atoms, 2×2×2 k-mesh): 22 s on 4 vCPUs (AMD EPYC).", "Our DFT code, r²SCAN single point (48 atoms, 32 k-points): 20 s on 16 vCPUs (AMD EPYC).", "Our DFT code, r²SCAN single point with band energies, 4 runs (48 atoms): from 15 s (16 k-points, bands at 4 k-points) to 40 s (2×2×2 k-mesh, bands at 31 k-points) on 16 vCPUs (AMD EPYC), summing to 99 s.", "Our DFT code, HSE06 single point with band energies (48 atoms, 9 k-points, bands at 2 k-points): 3.8 min on 32 vCPUs (AMD EPYC).", "Our DFT code, r²SCAN DFPT Γ-point phonons, permittivity and Born charges with their ground state (48 atoms, 16 k-points, further k-points of its own for the field's response): 4.5 min on 16 vCPUs (AMD EPYC).", "pydefect, finite-size charge corrections, 47 runs: 2 to 3 s each on 4 vCPUs, summing to 1.9 min.", "Our DFT code, r²SCAN DFPT permittivity and Born charges with their ground state (48 atoms, 16 k-points, further k-points of its own for the field's response): 49 s on 16 vCPUs (AMD EPYC).", "Our DFT code, RPA@r²SCAN dielectric matrix at one q-point with its ground state (48 atoms, 1 k-point, 4,794 empty bands, 100 eV screening cutoff): 13 min on 16 vCPUs (AMD EPYC).", "Our DFT code, DD-RSH-CAM single point (48 atoms, 9 k-points): 3.5 min on 32 vCPUs (AMD EPYC).", "Our DFT code, DD-RSH-CAM's screened stand-in single point with band energies (48 atoms, 9 k-points, bands at 2 k-points): 5.8 min on 32 vCPUs (AMD EPYC).", "Its runs, timed or not, include those on the perfect crystal, and any on an element, but not those behind its hull of competing phases."]}}